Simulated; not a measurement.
{"formula": "K2CdGeSe4", "space_group": "I-4", "property": "spin–orbit splittings at the band edges", "method": {"name": "r²SCAN with spin–orbit coupling", "program": "dft", "known_error": "In our tests on 11 semiconductors with no atom heavier than tellurium, r²SCAN's split-off energies were typically 5% under the measured ones (in Carrier and Wei, arXiv:cond-mat/0403409), while its gaps are usually too narrow, and its spin splittings have had only one test against measurement (Sakano et al., arXiv:1205.3005)."}, "notes": ["The bands, and so the gap, were made self-consistent with spin–orbit coupling, with no atom moved.", "Coordinates of k are in the reciprocal axes of the conventional cell.", "The remaining notes are on the crystal's structure and ground state.", "The gap in r²SCAN+rVV10 is typically 20 to 30% too narrow, by our tests."], "values": {"r²SCAN_gap_without_the_coupling_eV": 2.05, "r²SCAN_gap_with_the_coupling_eV": 2.02, "valence_top_at": "near k = (0.04, 0.02, 0)", "conduction_bottom_at": "Γ", "valence_spin_splitting_meV": 21, "valence_spin_splitting_coefficient_α_eV_Å": 0.26, "conduction_spin_splitting_meV": 0, "conduction_spin_splitting_coefficient_α_eV_Å": "under 0.05"}, "structure": {"cell": {"a": 7.552, "c": 8.362}, "sites": [["K", "2a", 0, 0, 0], ["K", "2c", 0, 0.5, 0.25], ["Cd", "2b", 0, 0, 0.5], ["Ge", "2d", 0, 0.5, 0.75], ["Se", "8g", 0.1633, 0.2847, 0.6077]], "relaxed_in": "r²SCAN+rVV10", "starting_structure": "a calculated one from the Alexandria database"}, "ground_state": {"method": "r²SCAN+rVV10", "program": "dft", "energy_above_hull_meV_per_atom": 42, "magnetic_order": "none"}, "notes_on_the_results": {"notes": ["Without the coupling, neither edge is a threefold level that lies clear of the other bands, so no split-off energy is given.", "Spins at the valence edge: the band's two branches lie 21 meV apart. The edge lies 0.039 Å⁻¹ from Γ, where time reversal makes them meet, and 4.9 meV higher than the band there. Near Γ they part by 2αk, with a linear coefficient α of 0.26 eV Å across [0 0 1] and next to nothing along it. The spins turn the opposite way to k as k goes round the point, in Dresselhaus's pattern. Their component along any one axis makes up at most 50% of their squared length, with each direction of k weighted by its splitting squared. Rashba's pattern makes up 0% of the spins' squared length, with the same weights.", "Spins at the conduction edge: the band's two branches lie within 1 meV of each other. Near Γ they have no splitting that is linear in k, or one with a coefficient under 0.05 eV Å. The fit gives about 0.027, which is too small to be resolved here.", "The remaining notes are on the crystal's structure and ground state.", "The crystal lies 42 meV per atom above another structure of this formula, one from Alexandria in space group I-42m."]}, "run_times": {"this_property": ["r²SCAN single point, 2 runs (8 atoms): 10 s (45 k-points) and 16 s (192 k-points) on 4 vCPUs (Intel Xeon).", "r²SCAN single point with band energies, 2 runs (8 atoms, 45 k-points): 8 s (bands at 3 k-points) and 27 s (bands at 41 k-points) on 4 vCPUs (Intel Xeon).", "r²SCAN+SOC single point with band energies (8 atoms, 45 k-points, with a search for the band edges over many further k-points): 34 s on 16 vCPUs (Intel Xeon).", "Together these used 13 vCPU-minutes."]}}